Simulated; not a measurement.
{"film": "organosilicate glass (SiCOH) with two methyl groups to three Si", "guest": "Sb", "charge": "0", "method": "Plane-wave PAW DFT in our DFT code, at Γ, in fixed periodic cells with one added atom of the guest. Many starts were proposed by a learned potential, and r²SCAN found every structure here, with a cutoff of 330 eV, coarse grids and a held total spin. Energies are single points at those structures, with a free spin and the program's search for lower electronic states, in r²SCAN, r²SCAN+rVV10 and PBEsol at 570 eV, and in HSE06 and DD-PBE0 at 510 eV. (The cutoffs are smooth, and the program's warnings quote their upper ends, 10% higher.) Another method may prefer another site, spin or path than r²SCAN's. DD-PBE0 is PBE0 with 1/ε∞ of exact exchange, here 0.48. A full shell with a wide gap was tested for a magnetic state only in r²SCAN. There is no spin–orbit coupling, and no thermal or zero-point term. A cell's highest filled and lowest empty Kohn–Sham levels are given where they lie at the guest, shifted for its images, which can put them outside the gap.", "cells": "The film is modelled by 5 periodic cells, with no surface, which were chosen from 12 for a low energy and a wide gap. Each was built from chosen groups, with no dangling bond, by Wooten, Winer and Weaire's bond switching on our own rough springs, at a chosen 1.45 g/cm³, so its chemistry is assumed, and a deposited film has more defects. The learned potential PET-MAD-S 1.6 then relaxed each, with or without a brief anneal, and kept whichever of 50 or more local disturbances lowered it, and r²SCAN+rVV10 relaxed it to zero stress. This record uses 4 of them.", "check_against_measurements": "This film and charge haven't been checked. In the method's main check, which it missed, singly charged ions' barriers in SiO₂ and As₂Se₃ were about a quarter too low. Six looser comparisons were from 56% too low to 31% too high, and four disputed or doubtful measurements were missed by factors of 2 to 9.", "known_errors": "Cells' barriers scatter by a median 21% of their mean. A missed chain leaves a barrier too high, and a missed site too low. Searched twice as hard from another seed, 11 barriers under 2.8 eV moved by a mean of 7% (37% at worst). Higher ones are usually too high: 11 moved by a mean of 12% (39% at worst), mostly downwards. The RPA, at r²SCAN's structures, differed from 113 full shells' barriers by a mean of 4%, and VASP's r²SCAN from 14 barriers by 1%. In cells four times as large, 9 barriers at charge +1 moved by a mean of 1.4%, and 3 other saddles weren't found again. Real films have rarer and deeper traps, and other defects, than a few small cells do.", "film_alone": {"atoms_in_a_cell": {"Si": 27, "C": 18, "O": 45, "H": 54}, "density_g_per_cm3": 1.6, "r²SCAN_permittivity_at_Γ_as_a_median_of_three_cells": {"static": 3.08, "optical": 2.09}, "gap_at_Γ_eV": {"r²SCAN": 6.3, "r²SCAN+rVV10": 6.16, "PBEsol": 5.66, "HSE06": 7.13, "DD-PBE0": 9.95}}, "definitions": "A cell's barrier is the highest top on the lowest chain of hops found that takes the guest from its lowest site to a site at least 10 Å away, and counts from the lowest site. The search, in r²SCAN, pulled the guest from the low sites in many directions, ran elastic bands between some of them, converged the saddles that mattered, and relaxed to both sides of each. The other methods were run only at the first site and r²SCAN's one or two highest tops, so they can miss their own highest. It's that atom's own barrier, with no field and no other defect. The charge is the whole cell's, and the barrier has no correction for its images. The film's strain energy is that of its atoms as they stand, with the guest taken away, over the untouched film. Its lasting change compares the last site with the first, each emptied and relaxed. Two of the film's atoms count as bonded up to 0.33 Å over their covalent radii's sum, unless both are Si, Ge, B or P and they share two or more N, O or C neighbours. A bond is listed as broken or made only if their distance also changes by over 0.5 Å, and a metal's contacts with metals, Si or Ge aren't listed.", "this_charge's_mean_energy_over_the_stablest_at_mid-gap_eV": {"r²SCAN": 0.0, "HSE06": 0.0}, "mean_barrier_eV": {"r²SCAN": 2.07, "r²SCAN+rVV10": 2.04, "PBEsol": 1.88, "HSE06": 2.1, "DD-PBE0": 2.17}, "methods_spread_percent_of_r²SCAN's": 14, "methods_agree_on_the_cells'_order": true, "rates": {"about": "log₁₀ of the rate a second of such a move, from each method's mean barrier, with an assumed prefactor of 10¹³ a second, no field, and the film and the charge unchanged. An error of 0.2 eV is 1.5 powers of ten at 400 °C.", "100 °C": {"r²SCAN": -15.0, "r²SCAN+rVV10": -14.6, "PBEsol": -12.4, "HSE06": -15.4, "DD-PBE0": -16.3, "r²SCAN's_slowest_and_fastest_cells": [-16.7, -12.1]}, "400 °C": {"r²SCAN": -2.5, "r²SCAN+rVV10": -2.3, "PBEsol": -1.1, "HSE06": -2.7, "DD-PBE0": -3.2, "r²SCAN's_slowest_and_fastest_cells": [-3.5, -0.9]}}, "by_cell": {"cell 1": {"search": "10 paths that a learned potential proposed, 176 pulls (13 of them drawing together atoms of the film that had lost a bond) and 3 bands met 130 sites and 40 converged saddles, in 11,839 force calls, of which the last 3,793 gained little or nothing.", "barrier_eV": {"r²SCAN": 2.13, "r²SCAN+rVV10": 2.09, "PBEsol": 1.91, "HSE06": 2.14, "DD-PBE0": 2.22}, "r²SCAN": {"lowest_site": {"film's_bonds_changed": {"broken": {"Si–C": 1}}, "neighbours_Å": "C 2.18, Si 2.58", "guest's_Bader_charge_e": 0.32, "cell's_moment_μB": 1.0, "guest's_Hirshfeld_moment_μB": 0.81, "highest_filled_level": {"over_the_film's_valence_edge_eV": 2.24, "share_on_the_guest": 0.7}, "lowest_empty_level": {"over_the_film's_valence_edge_eV": 4.05, "share_on_the_guest": 0.66}, "film's_strain_energy_eV": 4.21, "atoms_within_3.6_Å_of_the_guest_xyz": "C -0.66 -1.06 -1.78; Si 0.87 1.93 -1.48; H -1.43 -0.47 -2.27; H 0.18 -1.18 -2.46; H -1.05 -2.04 -1.50; H -3.22 -0.36 0.17; H 3.27 -0.67 -0.20; O -0.09 2.15 -2.76; O 2.37 1.64 -2.00; O 0.88 3.34 -0.68"}, "highest_top": {"distance_from_the_lowest_site_Å": 1.1, "film's_bonds_changed_since_then": {"made": {"Si–C": 1}}, "neighbours_Å": "Si 2.83", "guest's_Bader_charge_e": 0.05, "cell's_moment_μB": 1.0, "guest's_Hirshfeld_moment_μB": 0.78, "highest_filled_level": {"over_the_film's_valence_edge_eV": 3.19, "share_on_the_guest": 0.62}, "lowest_empty_level": {"over_the_film's_valence_edge_eV": 4.09, "share_on_the_guest": 0.6}, "film's_strain_energy_eV": 1.27, "atoms_within_3.6_Å_of_the_guest_xyz": "H -0.14 -1.47 -1.80; C -0.36 -0.58 -2.39; H 0.34 1.33 2.43; Si 0.50 1.25 -2.49; H 0.68 -0.40 2.76; H -1.41 -0.55 -2.63; O 0.44 2.68 -1.69; H 2.70 -0.99 1.57; C 0.39 0.56 3.21; H 0.24 -0.76 -3.29; H 2.97 -1.23 -1.09; H -3.32 -0.82 -0.80; H -1.23 -1.98 2.70"}, "hops": [{"top_eV": 2.13, "neighbours_at_the_top_Å": "Si 2.83", "next_site_eV": 0.76, "neighbours_there_Å": "none (the nearest is H at 2.84)", "guest_moves_Å": 2.8, "film's_largest_move_Å": 4.1, "lesser_sites_passed": 1}, {"top_eV": 1.78, "neighbours_at_the_top_Å": "none (the nearest is H at 2.70)", "next_site_eV": 0.81, "neighbours_there_Å": "none (the nearest is H at 2.97)", "guest_moves_Å": 9.8, "film's_largest_move_Å": 2.0, "lesser_sites_passed": 1}], "film's_bonds_changed_at_the_end": {"made": {"Si–C": 1}}, "lasting_change_in_the_film_eV": 0.0}}, "cell 2": {"search": "8 paths that a learned potential proposed, 126 pulls (4 of them drawing together atoms of the film that had lost a bond) and 9 bands met 111 sites and 23 converged saddles, in 8,707 force calls, of which the last 3,756 gained little or nothing.", "barrier_eV": {"r²SCAN": 2.2, "r²SCAN+rVV10": 2.16, "PBEsol": 2.01, "HSE06": 2.23, "DD-PBE0": 2.28}, "r²SCAN": {"lowest_site": {"film's_bonds_changed": {"broken": {"Si–C": 1}}, "neighbours_Å": "C 2.17, Si 2.57", "guest's_Bader_charge_e": 0.34, "cell's_moment_μB": 1.0, "guest's_Hirshfeld_moment_μB": 0.77, "highest_filled_level": {"over_the_film's_valence_edge_eV": 2.32, "share_on_the_guest": 0.65}, "lowest_empty_level": {"over_the_film's_valence_edge_eV": 4.1, "share_on_the_guest": 0.61}, "film's_strain_energy_eV": 4.23, "atoms_within_3.6_Å_of_the_guest_xyz": "C -0.10 0.41 2.13; Si 0.55 -2.49 0.35; H -0.29 1.47 2.28; H 0.84 0.14 2.60; H -0.90 -0.18 2.59; H 2.76 0.54 1.01; H 0.26 2.68 -1.51; H -3.08 0.68 -0.44; O 2.12 -2.75 0.05; O -0.30 -3.45 -0.64; O 0.29 -2.97 1.88; O -2.24 -2.09 -1.82"}, "highest_top": {"distance_from_the_lowest_site_Å": 1.0, "film's_bonds_changed_since_then": {"made": {"Si–C": 1}}, "neighbours_Å": "H 2.30, Si 2.78", "guest's_Bader_charge_e": 0.1, "cell's_moment_μB": 1.0, "guest's_Hirshfeld_moment_μB": 0.82, "highest_filled_level": {"over_the_film's_valence_edge_eV": 3.14, "share_on_the_guest": 0.53}, "lowest_empty_level": {"over_the_film's_valence_edge_eV": 4.1, "share_on_the_guest": 0.66}, "film's_strain_energy_eV": 1.35, "atoms_within_3.6_Å_of_the_guest_xyz": "H -0.06 0.41 2.26; C -0.05 -0.68 2.41; Si 0.29 -2.39 1.39; H -0.01 2.96 -0.39; H -0.97 -0.92 2.92; H 0.83 -0.85 3.03; H 0.14 -2.16 -2.44; O 1.86 -2.57 1.02; O -0.70 -3.28 0.46; H -3.32 0.62 0.51; H 2.57 0.63 2.21; O -2.62 -2.10 -0.90; O 2.69 -1.92 -1.41"}, "hops": [{"top_eV": 2.2, "neighbours_at_the_top_Å": "H 2.30, Si 2.78", "next_site_eV": 0.76, "neighbours_there_Å": "none (the nearest is H at 2.78)", "guest_moves_Å": 3.4, "film's_largest_move_Å": 3.4, "lesser_sites_passed": 1}, {"top_eV": 1.57, "neighbours_at_the_top_Å": "none (the nearest is H at 2.70)", "next_site_eV": 0.61, "neighbours_there_Å": "none (the nearest is H at 2.95)", "guest_moves_Å": 6.2, "film's_largest_move_Å": 1.5}, {"top_eV": 0.89, "neighbours_at_the_top_Å": "none (the nearest is H at 2.73)", "next_site_eV": 0.53, "neighbours_there_Å": "none (the nearest is H at 2.88)", "guest_moves_Å": 5.3, "film's_largest_move_Å": 1.4, "lesser_sites_passed": 2}], "film's_bonds_changed_at_the_end": {"made": {"Si–C": 1}}, "lasting_change_in_the_film_eV": 0.0}}, "cell 3": {"search": "12 paths that a learned potential proposed, 188 pulls (10 of them drawing together atoms of the film that had lost a bond) and 14 bands met 131 sites and 34 converged saddles, in 12,929 force calls, of which the last 4,285 gained little or nothing.", "barrier_eV": {"r²SCAN": 1.86, "r²SCAN+rVV10": 1.83, "PBEsol": 1.68, "HSE06": 1.91, "DD-PBE0": 2.03}, "r²SCAN": {"lowest_site": {"film's_bonds_changed": {"broken": {"C–H": 1}}, "neighbours_Å": "H 1.72, C 2.18", "guest's_Bader_charge_e": 0.74, "cell's_moment_μB": 1.0, "guest's_Hirshfeld_moment_μB": 0.83, "highest_filled_level": {"over_the_film's_valence_edge_eV": 2.58, "share_on_the_guest": 0.68}, "lowest_empty_level": {"over_the_film's_valence_edge_eV": 4.45, "share_on_the_guest": 0.64}, "film's_strain_energy_eV": 4.8, "atoms_within_3.6_Å_of_the_guest_xyz": "H 0.79 1.11 1.04; C -1.70 -0.21 1.34; H -2.15 0.79 1.43; H -2.42 -0.86 0.84; Si -1.32 -0.80 3.05; O 3.34 0.14 -0.89; H -2.37 1.76 -2.02"}, "highest_top": {"distance_from_the_lowest_site_Å": 1.5, "film's_bonds_changed_since_then": "none", "neighbours_Å": "H 1.79", "guest's_Bader_charge_e": 0.24, "cell's_moment_μB": 1.0, "guest's_Hirshfeld_moment_μB": 0.85, "highest_filled_level": {"over_the_film's_valence_edge_eV": 3.04, "share_on_the_guest": 0.49}, "lowest_empty_level": {"over_the_film's_valence_edge_eV": 4.38, "share_on_the_guest": 0.67}, "film's_strain_energy_eV": 1.73, "atoms_within_3.6_Å_of_the_guest_xyz": "H 0.34 -1.75 -0.19; C 0.89 -1.97 1.09; H 1.96 -1.73 1.01; H -1.54 1.17 -2.52; H 0.78 -3.00 0.74; O 0.07 3.15 -0.69; H -2.71 -1.03 -1.73; Si 0.33 -1.88 2.85; H -2.63 1.92 -1.35; H -2.30 2.53 1.02"}, "hops": [{"top_eV": 0.32, "top_is": "the highest point of a pull or a band, as no saddle converged", "neighbours_at_the_top_Å": "H 1.75, C 2.18", "next_site_eV": 0.01, "neighbours_there_Å": "H 1.73, C 2.17", "guest_moves_Å": 1.1, "film's_largest_move_Å": 3.4, "lesser_sites_passed": 2}, {"top_eV": 1.86, "neighbours_at_the_top_Å": "H 1.79", "next_site_eV": 0.61, "neighbours_there_Å": "none (the nearest is H at 2.98)", "guest_moves_Å": 1.7, "film's_largest_move_Å": 1.3, "lesser_sites_passed": 1}, {"top_eV": 1.03, "neighbours_at_the_top_Å": "none (the nearest is H at 2.83)", "next_site_eV": 0.43, "neighbours_there_Å": "none (the nearest is H at 3.03)", "guest_moves_Å": 6.9, "film's_largest_move_Å": 0.7, "lesser_sites_passed": 1}, {"top_eV": 1.31, "top_is": "the highest point of a pull or a band, as no saddle converged", "neighbours_at_the_top_Å": "none (the nearest is H at 2.96)", "next_site_eV": 0.57, "neighbours_there_Å": "none (the nearest is H at 2.93)", "guest_moves_Å": 4.3, "film's_largest_move_Å": 2.6}, {"top_eV": 0.89, "top_is": "the highest point of a pull or a band, as no saddle converged", "neighbours_at_the_top_Å": "none (the nearest is H at 2.67)", "next_site_eV": 0.58, "neighbours_there_Å": "none (the nearest is H at 2.97)", "guest_moves_Å": 0.2, "film's_largest_move_Å": 0.6}, {"top_eV": 1.16, "neighbours_at_the_top_Å": "none (the nearest is H at 2.62)", "next_site_eV": 1.12, "neighbours_there_Å": "none (the nearest is H at 2.68)", "guest_moves_Å": 5.2, "film's_largest_move_Å": 1.3}], "film's_bonds_changed_at_the_end": {"made": {"C–H": 1}}, "lasting_change_in_the_film_eV": 0.09}}, "cell 4": {"search": "4 paths that a learned potential proposed, 172 pulls (11 of them drawing together atoms of the film that had lost a bond) and 10 bands met 133 sites and 19 converged saddles, in 13,424 force calls, of which the last 3,884 gained little or nothing.", "barrier_eV": {"r²SCAN": 2.09, "r²SCAN+rVV10": 2.06, "PBEsol": 1.9, "HSE06": 2.1, "DD-PBE0": 2.17}, "r²SCAN": {"lowest_site": {"film's_bonds_changed": {"broken": {"Si–C": 1}}, "neighbours_Å": "C 2.18, Si 2.56", "guest's_Bader_charge_e": 0.33, "cell's_moment_μB": 1.0, "guest's_Hirshfeld_moment_μB": 0.81, "highest_filled_level": {"over_the_film's_valence_edge_eV": 2.32, "share_on_the_guest": 0.7}, "lowest_empty_level": {"over_the_film's_valence_edge_eV": 4.13, "share_on_the_guest": 0.66}, "film's_strain_energy_eV": 4.22, "atoms_within_3.6_Å_of_the_guest_xyz": "C -0.62 -2.08 -0.19; Si 1.89 -0.62 1.60; H -1.50 -2.13 -0.82; H -0.85 -2.48 0.79; H 0.19 -2.66 -0.63; H -0.20 -1.27 -2.83; O 1.20 -1.10 2.99; O 2.83 0.69 1.90; H -0.36 3.47 0.34; O 2.87 -1.81 1.09"}, "highest_top": {"distance_from_the_lowest_site_Å": 0.8, "film's_bonds_changed_since_then": {"made": {"Si–C": 1}}, "neighbours_Å": "Si 2.75", "guest's_Bader_charge_e": 0.06, "cell's_moment_μB": 1.0, "guest's_Hirshfeld_moment_μB": 0.8, "highest_filled_level": {"over_the_film's_valence_edge_eV": 3.04, "share_on_the_guest": 0.6}, "lowest_empty_level": {"over_the_film's_valence_edge_eV": 3.98, "share_on_the_guest": 0.63}, "film's_strain_energy_eV": 1.29, "atoms_within_3.6_Å_of_the_guest_xyz": "H -0.19 -2.29 -0.39; C 0.87 -2.33 -0.10; Si 2.12 -1.33 1.14; H 0.09 2.97 -0.14; O 2.95 0.08 1.10; H 1.44 -2.64 -0.97; H 0.87 -3.11 0.66; H -0.34 0.89 3.23; H -2.43 -0.79 2.20; O 1.60 -1.67 2.63; H 0.34 -1.70 -3.07; H 2.43 2.35 -1.05"}, "hops": [{"top_eV": 2.09, "neighbours_at_the_top_Å": "Si 2.75", "next_site_eV": 0.4, "neighbours_there_Å": "none (the nearest is H at 3.24)", "guest_moves_Å": 3.6, "film's_largest_move_Å": 3.1, "lesser_sites_passed": 1}, {"top_eV": 1.75, "neighbours_at_the_top_Å": "none (the nearest is H at 2.60)", "next_site_eV": 0.4, "neighbours_there_Å": "none (the nearest is H at 3.17)", "guest_moves_Å": 12.1, "film's_largest_move_Å": 2.0, "lesser_sites_passed": 5}], "film's_bonds_changed_at_the_end": {"made": {"Si–C": 1}}, "lasting_change_in_the_film_eV": 0.0}}}, "run_times": ["further relaxations at one charge, in r²SCAN at the searches' cutoff, in our DFT code, 4 runs (145 atoms): 144 to 175 s each on one H200.", "a stretch of the search for hops, in r²SCAN at the searches' cutoff, in our DFT code, 8 runs (145 atoms): 643 to 3,259 s each on one H200.", "searches for saddles and their ends with a learned potential, and not DFT, 8 runs (145 atoms): 562 to 777 s each on one shared H100.", "saddles from proposed paths, in r²SCAN at the searches' cutoff, in our DFT code, 4 runs (145 atoms): 305 to 717 s each on one H200.", "single points in r²SCAN, with the search for lower states, in our DFT code, 10 runs (144 to 145 atoms): 85 to 737 s each on 8 vCPUs (AMD EPYC, Intel Xeon).", "single points in r²SCAN, then r²SCAN+rVV10, then PBEsol, with the search for lower states, in our DFT code, 8 runs (145 atoms): 138 to 405 s each on 8 vCPUs (AMD EPYC, Intel Xeon).", "single points in HSE06, then DD-PBE0, with the search for lower states, in our DFT code, 6 runs (145 atoms): 23 to 31 s each on one H200.", "single points in HSE06, then DD-PBE0, with the search for lower states, in our DFT code, 2 runs (145 atoms): 1,327 to 2,946 s each on 16 vCPUs (Intel Xeon).", "relaxations of the film with the guest taken out, in r²SCAN at the searches' cutoff, in our DFT code, 4 runs (144 atoms): 210 to 298 s each on 4 vCPUs (AMD EPYC).", "bands that could complete a lower chain, in r²SCAN at the searches' cutoff, in our DFT code, 2 runs (145 atoms): 35 to 152 s each on one H100."]}